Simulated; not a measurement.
{"formula": "Ba2PbF8", "space_group": "Cm", "property": "band gap", "method": {"name": "HSE06, without phonons or spin–orbit coupling, but for the values that name the coupling", "program": "dft"}, "notes": ["The change that spin–orbit coupling makes to the gap is from HSE06 made self-consistent with it.", "Coordinates of k are in the reciprocal axes of the conventional cell."], "caution": "The crystal's structure or ground state is in some doubt; see the notes after the results.", "values": {"band_gap_eV": 4.37, "gap_type": "indirect, but nearly direct", "valence_top_at": "zone-boundary point k = (0, 0, 0.5)", "conduction_bottom_at": "Γ", "least_direct_gap_eV": 4.39, "least_direct_gap_at": "Γ", "band_gap_with_spin_orbit_eV": 4.4, "gap_type_with_spin_orbit": "direct, or nearly so", "least_direct_gap_with_spin_orbit_eV": 4.4}, "structure": {"cell": {"a": 6.646, "b": 14.85, "c": 4.312, "beta": 126.15}, "sites": [["Ba", "4b", 0, 0.1702, 0], ["Pb", "2a", 0.4937, 0, 0.068], ["F", "2a", 0.1832, 0, 0.0963], ["F", "2a", 0.6331, 0, 0.6845], ["F", "4b", 0.0037, 0.2736, 0.495], ["F", "4b", 0.2741, 0.4034, 0.305], ["F", "4b", 0.2908, 0.1128, 0.7519]], "relaxed_in": "r²SCAN", "starting_structure": "a calculated one from the Alexandria database"}, "ground_state": {"method": "r²SCAN", "program": "dft", "energy_above_hull_meV_per_atom": 45, "band_gap_eV": 3.05, "band_gap_with_spin_orbit_eV": 3.08, "magnetic_order": "none"}, "notes_on_the_results": {"notes": ["The remaining notes are on the crystal's structure and ground state.", "The crystal lies 45 meV per atom above another structure of this formula, one built by analogy with a form of Ba₂ZrF₈, in space group Pnma."], "on_the_method": {"known_error": "In our tests on ten ionic halides to which it gave 4 to 6 eV, HSE06 was 1.1 to 2.6 eV narrower than the measured band gap."}}, "run_times": {"this_property": ["HSE06 single point with band energies (11 atoms, 45 k-points, bands at 6 k-points): 16 s on 16 vCPUs (AMD EPYC).", "HSE06 single point (11 atoms, 24 k-points): 25 s on 16 vCPUs (Intel Xeon).", "HSE06+SOC single point (11 atoms, 24 k-points): 84 s on 16 vCPUs (Intel Xeon).", "Together these used 33 vCPU-minutes."]}}